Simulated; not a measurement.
{"fragment": "SiH3F", "formula": "SiH3F", "face": "tetragonal WSi₂(112)", "about": "Part of a network of reactions for the thermal atomic layer deposition of WSi2 on itself. The slab was cut from the crystal at rev-vdW-DF2's lattice (a = 3.226, c = 7.858 Å), and is 8.4 Å thick, with its lowest 57% of atoms held and Si outermost. In rev-vdW-DF2 it had the lowest surface energy of 19 endings of 9 low-index faces that aren't polar, each in its smallest cell, at chemical potentials midway between those of the film's equilibria with its two neighbouring solids. In rev-vdW-DF2's tests of this slab with Cl, CO and an adatom, a finer k-mesh than the energies' moved an energy of adsorption by up to 0.005 eV (0.3%), a wider cell (where the site was the same) by 0.04 eV (2.4%), and more held layers by 0.09 eV (5.5%), where the percentages are of those energies' mean size. Its outer atoms shift off their symmetric places, in patterns that lie within 0.02 eV a cell of one another. The film is taken to be this form of the crystal, though it may grow in another, or be amorphous.", "method": "Plane-wave PAW DFT. rev-vdW-DF2 made the structures and vibrations, from starts that learned potentials proposed, and r²SCAN+rVV10, optB88-vdW and RPBE are single points on those structures. optB88-vdW is close kin to rev-vdW-DF2, so their agreement shows little, and RPBE has no dispersion, so it binds large fragments too weakly. A star marks what is adsorbed. Each fragment is alone in its cell on a clean face, where a film that grows is crowded and rough. Energies are electronic, with no zero-point energy unless they say so. The slab is W24Si60, with its lowest 48 atoms held, in a cell of 1.24 nm² by 25 Å, with a dipole correction. Its k-mesh is 2×2 shifted for structures and 3×3 for energies, which are extrapolated from a Gaussian smearing of 0.2 eV. Each energy had a search for lower electronic states. rev-vdW-DF2's also tested for a magnet, and the other methods have spin only where it found one. Free molecules and solids were relaxed in rev-vdW-DF2 too, in cells and meshes of their own, and each method has one cutoff for them and the slab. Atoms count as bonded within 1.22 times the sum of their covalent radii plus 0.1 Å, and hollows of different stacking aren't told apart. Wavenumbers are with the slab held still, so by the reduced mass the stretch of a bond to one of its atoms is too low, by up to about half where that atom is much the lighter.", "search": "The learned potential PET-MAD relaxed 40 starts, which were made by bringing the free molecule down onto the face, so a form that lies behind a barrier isn't among them. It then tried 16 changes to the lowest. Another learned potential relaxed 96 more starts. DFT relaxed 5 of the proposed structures.", "known_errors": ["Against 9 binding energies of H, O and small molecules on Ru, Rh and Ir, derived from measurements, the mean absolute error was 0.33 eV (29% of the mean size) in rev-vdW-DF2, 0.49 (43%) in r²SCAN+rVV10, 0.33 (29%) in optB88-vdW and 0.29 (25%) in RPBE. In rev-vdW-DF2, all of them were too strong. RPBE's error is mostly that of NH₃ and two alkanes, which it binds too weakly or not at all. In rev-vdW-DF2, 7 differences between them of over 0.2 eV (0.61 on average) were 25% off, and 100% had the right sign. So rev-vdW-DF2 missed our pass mark (0.2 eV and 25%, with differences under 50% off and 85% right in sign). Trends between faces are barely tested. No measured case had a halogen, a precursor or a large ligand, or was on Mo or a compound.", "A random 75 early fragments were searched again, about three times as hard and from another seed. In rev-vdW-DF2 that found a state over 0.1 eV lower (3% of a mean formation energy) in 6 of them, by at most 0.8 eV. The larger ones among them had had about 50 to 65 starts on PET-MAD, where later ones have 112."], "adsorption_energy_eV": {"reaction": "SiH3F(g) → SiH3F*", "rev-vdW-DF2": -0.28, "r²SCAN+rVV10": -0.29, "optB88-vdW": -0.32, "RPBE": 0.09, "range": "0.41 eV, 167% of their mean size (0.04 eV without RPBE)", "signs": "differ, but only by RPBE's"}, "formation_energy_eV": {"reaction": "HF(g) + SiH4(g) → SiH3F* + H2(g)", "rev-vdW-DF2": -1.38, "r²SCAN+rVV10": -1.45, "optB88-vdW": -1.48, "RPBE": -0.89, "range": "0.59 eV, 45% of their mean size (0.10 eV without RPBE)", "signs": "agree"}, "desorption": {"about": "Whole, by detailed balance with an ideal gas, assuming that every collision sticks with no barrier, on 15 sites a nm². It may react sooner. The adsorbate's atoms vibrate harmonically on a rigid slab, with imaginary modes and those under 50 cm⁻¹ raised to that, which understates the entropy of what is loosely bound.", "°C": [200, 300, 400], "rev-vdW-DF2_zero_point_change_on_adsorbing_eV": 0.02, "free_energy_of_adsorption_at_10_Pa_eV": {"rev-vdW-DF2": [0.77, 0.97, 1.17], "r²SCAN+rVV10": [0.75, 0.96, 1.16], "optB88-vdW": [0.73, 0.93, 1.13]}, "log10_rate_constant_per_s": {"rev-vdW-DF2": [12.2, 12.6, 12.8], "r²SCAN+rVV10": [12.1, 12.4, 12.7], "optB88-vdW": [11.8, 12.2, 12.5], "range": [0.4, 0.4, 0.3]}, "unbound_at_this_structure_or_too_weakly_bound_for_a_rate_in": ["RPBE"]}, "in_rev-vdW-DF2": {"bonded": "no bond to the slab", "bonds_to_the_slab_Å": "none, and the nearest contact is 2.96 Å", "own_bonds_Å": {"F1–Si2": 1.61, "Si2–H3": 1.49, "Si2–H4": 1.49, "Si2–H5": 1.49}, "bader_charge_e": -0.05, "bader_charges_e": {"F1": -0.86, "Si2": 2.81, "H3": -0.67, "H4": -0.66, "H5": -0.67}, "work_function_eV": {"clean": 4.63, "with_it": 4.96}, "largest_move_of_a_slab_atom_Å": 0.04, "wavenumbers_cm-1": "23 29 53 87 90 115 709 715 828 896 910 913 2146 2157 2179", "poses_and_their_eV_above_it_on_the_structures_mesh": [["no bond to the slab", 0.0], ["no bond to the slab", 0.03]], "structure_Å": "F1 0.00 0.00 4.45; Si2 0.26 -0.54 2.95; H3 1.73 -0.56 2.72; H4 -0.31 -1.91 2.85; H5 -0.42 0.39 2.01"}, "run_times": ["a search for a fragment's poses with the learned potential PET-MAD (89 atoms): 319 s on 16 vCPUs (AMD EPYC).", "relaxations with a learned potential, and not DFT (89 atoms): 11 s on one shared H100.", "rev-vdW-DF2 relaxation of a slab, 6 runs (84 to 89 atoms): 26 to 346 s each on 16 vCPUs (AMD EPYC).", "rev-vdW-DF2 single point on a slab, with a search for lower electronic states, 3 runs (84 to 89 atoms): 16 to 274 s each on 16 vCPUs (AMD EPYC).", "r²SCAN+rVV10 single point on a slab, with a search for lower electronic states, 2 runs (84 to 89 atoms): 82 to 143 s each on 16 vCPUs (AMD EPYC).", "optB88-vdW single point on a slab, with a search for lower electronic states, 2 runs (84 to 89 atoms): 29 to 56 s each on 16 vCPUs (AMD EPYC).", "RPBE single point on a slab, with a search for lower electronic states, 2 runs (84 to 89 atoms): 19 to 40 s each on 16 vCPUs (AMD EPYC).", "rev-vdW-DF2 force constants of an adsorbate by finite differences in the DFT code (89 atoms): 449 s on 16 vCPUs (AMD EPYC)."]}